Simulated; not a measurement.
{"formula": "BaRh6SiSb3", "space_group": "P-6m2", "property": "Bader charges", "method": {"name": "r²SCAN, with Bader's analysis of the density", "program": "our DFT code", "known_error": "In our tests on over 100 crystals, our DFT code's and VASP's mean charges of an element differed by 0.01 e in the median, and by about 0.3 e at most, in perchlorates, where our DFT code's match a calculation with all the electrons."}, "notes": ["A Bader charge is not an oxidation state: in a salt it's usually smaller, and in an alloy it also counts how the atoms share the space.", "Our own script averages the atoms' charges, and gives any maximum of the density on a bond between two like atoms of a non-metal or metalloid to those atoms.", "Electrons between the atoms, as in an electride, count as an atom's unless the density has a maximum there.", "The values leave out spin–orbit coupling."], "values": {"mean_charges_e": {"Ba": 1.16, "Rh": -0.44, "Si": 0.79, "Sb": 0.22}, "mean_basin_volumes_Å3": {"Ba": 22.2, "Rh": 17.5, "Si": 10.5, "Sb": 19.4}}, "structure": {"cell": {"a": 7.523, "c": 3.997}, "sites": [["Ba", "1a", 0, 0, 0], ["Rh", "3j", 0.5237, 0.4763, 0], ["Rh", "3k", 0.2124, 0.7876, 0.5], ["Si", "1c", "1/3", "2/3", 0], ["Sb", "3k", 0.8052, 0.1948, 0.5]], "relaxed_in": "r²SCAN", "starting_structure": "a calculated one from the Open Quantum Materials Database"}, "ground_state": {"method": "r²SCAN", "program": "our DFT code", "energy_above_hull_meV_per_atom": 44, "magnetic_order": "none"}, "run_times": {"this_property": ["Our DFT code, r²SCAN single point with Bader charges (11 atoms, 637 k-points): 55 s on 4 vCPUs (AMD EPYC)."]}}